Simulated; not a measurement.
{"formula": "Zr3RhN", "space_group": "Cmcm", "property": "electric field gradients and quadrupole couplings", "method": {"name": "r²SCAN", "program": "dft", "known_error": "In our tests on 74 crystals, 83 quadrupole couplings of various elements lay typically 10% from the measured ones, and within 25% four times in five, though small ones can be far off."}, "notes": ["The gradients are for atoms at rest. Vzz is the tensor's principal value of largest size. A coupling is the size of eQVzz/h, for the isotope's tabulated quadrupole moment Q (Stone, IAEA, INDC(NDS)-0833, 2021). A site's number counts its element's sites in the structure's order."], "caution": "Some of these results are doubtful; see the notes after them.", "values": {"sites": {"Zr1": {"Vzz_1e21_V_per_m2": 5.57, "asymmetry": 0.6, "isotope": "91Zr", "quadrupole_coupling_size_MHz": 23.7, "highest_NQR_line_MHz": 6.71}, "Zr2": {"Vzz_1e21_V_per_m2": 5.5, "asymmetry": 0.65, "isotope": "91Zr", "quadrupole_coupling_size_MHz": 23.4, "highest_NQR_line_MHz": 6.56}, "Rh": {"Vzz_1e21_V_per_m2": 11.7, "asymmetry": 0.63}, "N": {"Vzz_1e21_V_per_m2": -0.54, "asymmetry": 0.72, "Vzz_axis": "at 47° to its shortest bond (to Zr)", "isotope": "14N", "quadrupole_coupling_size_MHz": 0.268, "highest_NQR_line_MHz": 0.249}}}, "structure": {"cell": {"a": 3.284, "b": 11.532, "c": 8.9}, "sites": [["Zr", "4c", 0, 0.0582, 0.25], ["Zr", "8f", 0, 0.371, 0.0596], ["Rh", "4c", 0, 0.7477, 0.25], ["N", "4a", 0, 0, 0]], "relaxed_in": "r²SCAN", "starting_structure": "a calculated one from the Alexandria database"}, "ground_state": {"method": "r²SCAN", "program": "dft", "energy_above_hull_meV_per_atom": 0, "magnetic_order": "none"}, "notes_on_the_results": {"notes": ["By Löwdin's projections, N's p orbital along the axis of Vzz holds 1.42 electrons, and the two across it 1.40 each on average. These counts move charge from anions to cations, so they compare only between sites with like neighbours, and to about 0.03 electron. In our tests an imbalance of under 0.2 electron followed the gradient poorly.", "At Zr1, Zr2 and Rh, a coarser mesh of k-points may change the gradient by up to a quarter, or by 0.04 × 10²¹ V/m² where it is small."]}, "run_times": {"this_property": ["r²SCAN single point with electric field gradients, 2 runs (10 atoms): 13 s (1,176 k-points) and 22 s (2,430 k-points) on 16 vCPUs (AMD EPYC).", "r²SCAN single point (10 atoms, 600 k-points): 38 s on 4 vCPUs (AMD EPYC).", "Together these used 12 vCPU-minutes."]}}